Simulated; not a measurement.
{"material": "amorphous SiO₂/largely crystalline HfO₂ with an oxide layer of 75% Sn and 25% Na", "family": "dipole layers between amorphous silica and largely crystalline hafnia", "design": {"dopant": "Na", "codopant": "Sn", "share": 75}, "added_cations_1e14_per_cm2": {"Na": 1.81, "Sn": 5.44}, "method": "Learned potentials made this structure. NEP89 quenched the two films, and PET-MAD relaxed them, and then, with every mass set to 25 u, melted the middle of the stack at 5000 K, held it at 3200 K for 4.5 ps, cooled it to 1400 K in 9 ps and then to 100 K, and relaxed it. r²SCAN at 500 eV (PAW, Γ point, dipole correction) then relaxed it for up to 12 steps, towards 0.12 eV/Å. Atoms tagged 0 stayed where the potentials put them, and those tagged 2 moved as one body. The undoped stacks' and crystalline oxides' values were calculated beforehand in the DFT code, with the same PAW files. A threshold shift is the vacuum step of a blank, which is the same stack with a layer of HfO₂, less this stack's.", "check_against_measurements": "This method missed its check: for six elements, differences between mean shifts were 0.32 V off, where 0.25 was allowed and predicting no change gives 0.44. That supports a large change's direction, and not its size. The other quantities are unchecked. No measured shift was compared for Na. No measured shift was compared for Sn.", "limits": "There is no silicon channel, gate metal or fixed charge, and the layer was put at the interface by hand. The potentials have no explicit long-range electrostatics. PET-MAD's energies favour large dipoles more than r²SCAN's do, so it probably exaggerates differences between layers. The slab's free faces can set its gap. The melt's height is fixed by an assumed volume for each oxide, which the added thickness mostly repeats.", "note": "This is one small glass. Its step scatters from glass to glass by 0.6 to 1.2 V, depending on the layer, so only the mean of many is a prediction. A state's shares are as the DFT code divides it among the atoms, and another division would give other shares.", "zero_of_the_shifts": "The blank only adds HfO₂ to HfO₂, which should shift nothing, yet its vacuum step lies 0.26 ± 0.05 V from that of the stack with no layer, for an unknown cause. So the zero of these shifts is unsure by about that much, and those from the blank were mostly more negative than the measured ones.", "threshold_shift_of_all_cells_V": {"mean": -0.454, "standard_error": 0.077, "cells": 123, "mean_from_the_stack_with_no_layer": -0.196}, "r2SCAN": {"vacuum_step_hafnia_less_silica_eV": 0.555, "slab_gap_eV": 1.718, "highest_filled_state_shares": {"Si": 0.0, "O": 0.94, "Hf": 0.06, "Sn": 0.0, "Na": 0.0}, "lowest_empty_state_shares": {"Si": 0.05, "O": 0.57, "Hf": 0.01, "Sn": 0.36, "Na": 0.0}, "threshold_shift_V": -0.952, "largest_force_left_eV_per_angstrom": 0.078, "dopants": {"Na": {"effective_coordination_number": 4.91, "oxygen_bond_angstrom": 2.403, "share_of_its_oxygens_on_Si": 0.73, "share_of_its_oxygens_on_Hf": 0.36}, "Sn": {"effective_coordination_number": 4.91, "oxygen_bond_angstrom": 2.049, "share_of_its_oxygens_on_Si": 0.48, "share_of_its_oxygens_on_Hf": 0.44}}, "Si_O_Si_bridges": 42, "oxygens_on_one_Si": 13, "O_O_bonds": 0}, "structure_from_the_learned_potentials": {"cell_angstrom": [10.5, 10.5, 30.0], "elements": "Si O O Si Si Si Si O O Si Si O Si O O O O O O Si O O Si O O O O Si O Si O Si O O O O O O Si O O O Si O Si O Si Si O Si O Si Si O O Si O O O O O O O Si O Si O O O O O O O O O O Hf O O O O O O Hf Hf O Hf Hf Hf Hf O Hf O O Hf Hf Hf O O O O O O Hf Hf O O O O O O O Hf O O Hf O O O O O Hf O Hf O O O O O O O Hf O Hf O Hf Hf O O O Hf O Hf Hf O Sn O Na Sn O Na O O O Sn Sn O Sn O O O O Sn O O", "tags": "111001111100101010001101100110101000101010111000011100101001101101110101111211211211111112111211211121221121112122111221211122121221121121112211111111111111111111111", "positions_angstrom": [[0.677, 0.003, 11.051], [4.436, 5.413, 12.832], [3.555, 7.669, 11.516], [3.596, 3.694, 6.621], [5.059, 10.08, 8.441], [7.229, 0.551, 14.221], [4.605, 7.006, 12.602], [10.292, 9.919, 12.229], [7.75, 10.484, 12.795], [3.52, 9.253, 11.126], [6.963, 6.134, 8.208], [6.933, 4.547, 8.499], [8.844, 9.289, 12.565], [4.485, 0.013, 5.23], [3.683, 8.511, 16.378], [4.47, 0.942, 7.745], [4.126, 9.978, 12.416], [0.477, 1.61, 7.888], [4.698, 9.013, 7.293], [1.615, 8.083, 7.08], [6.055, 7.382, 12.006], [10.151, 5.916, 9.396], [4.222, 6.594, 6.574], [8.991, 3.808, 10.11], [10.38, 3.245, 15.042], [10.227, 4.294, 7.23], [6.672, 10.283, 8.607], [4.103, 0.512, 13.655], [5.802, 2.093, 16.563], [5.058, 1.201, 6.227], [7.056, 4.43, 15.577], [3.952, 9.093, 5.829], [10.22, 0.072, 9.756], [4.401, 7.62, 5.293], [2.312, 8.982, 5.871], [0.42, 6.954, 7.007], [3.714, 5.138, 10.286], [8.428, 6.353, 7.506], [3.058, 3.917, 9.472], [5.656, 6.439, 7.316], [1.965, 9.533, 10.776], [4.059, 3.789, 8.168], [2.373, 2.452, 12.086], [3.333, 2.796, 10.717], [7.571, 3.402, 9.457], [4.502, 2.638, 5.777], [7.608, 0.792, 7.708], [0.862, 3.185, 7.705], [8.03, 2.126, 8.58], [7.284, 7.263, 10.973], [1.84, 3.692, 12.894], [10.192, 5.696, 13.275], [9.959, 5.845, 7.746], [2.048, 3.235, 6.605], [8.318, 8.45, 11.275], [10.395, 0.1, 8.142], [6.797, 7.201, 9.432], [1.39, 3.783, 9.132], [3.802, 5.15, 5.972], [4.401, 9.66, 9.842], [6.226, 3.492, 13.297], [8.996, 0.065, 7.279], [4.37, 7.654, 14.048], [4.41, 7.274, 15.638], [0.916, 9.347, 7.881], [9.452, 5.226, 10.829], [6.376, 3.056, 10.523], [9.094, 8.458, 13.908], [6.688, 1.162, 6.392], [10.412, 6.32, 11.774], [2.917, 7.122, 7.489], [9.639, 4.248, 12.492], [3.644, 10.21, 20.768], [3.736, 7.584, 21.322], [9.222, 0.08, 17.292], [6.732, 0.322, 24.77], [9.221, 9.027, 15.82], [7.017, 9.985, 18.558], [8.662, 6.098, 23.129], [1.365, 0.857, 20.595], [9.426, 2.586, 19.938], [9.926, 4.058, 22.388], [9.23, 5.26, 17.433], [5.28, 2.666, 18.353], [0.235, 6.704, 17.736], [6.569, 1.853, 19.781], [2.415, 1.495, 18.977], [5.285, 6.849, 20.205], [0.2, 2.404, 21.508], [5.26, 5.898, 23.639], [9.051, 7.59, 20.957], [5.544, 2.403, 21.92], [2.256, 6.904, 18.37], [3.572, 9.489, 23.597], [5.547, 10.193, 19.965], [10.351, 6.045, 21.706], [7.599, 7.676, 22.423], [4.06, 2.499, 20.557], [10.48, 5.536, 19.639], [4.416, 0.802, 18.523], [6.644, 4.899, 24.613], [4.698, 8.462, 19.068], [0.364, 7.599, 22.893], [5.492, 9.94, 23.579], [2.645, 8.592, 19.508], [0.893, 2.082, 17.692], [7.406, 2.764, 22.68], [6.216, 6.135, 21.852], [6.597, 8.518, 20.78], [10.163, 8.237, 18.703], [1.984, 2.561, 22.514], [1.498, 3.406, 19.988], [2.736, 0.633, 22.342], [6.058, 7.968, 23.749], [3.633, 5.881, 15.947], [8.253, 8.379, 19.157], [7.446, 10.0, 15.391], [6.378, 0.354, 21.962], [4.618, 4.185, 22.616], [0.618, 8.043, 16.158], [3.506, 6.629, 24.141], [2.899, 4.182, 21.375], [5.924, 7.128, 16.151], [8.389, 1.08, 18.918], [8.541, 9.355, 23.041], [9.885, 0.89, 22.484], [2.084, 10.064, 18.095], [8.897, 2.485, 24.719], [1.373, 4.766, 17.044], [1.833, 5.724, 22.107], [4.452, 1.375, 23.166], [3.302, 5.161, 17.832], [8.897, 5.78, 14.257], [8.174, 1.014, 23.6], [3.153, 0.136, 14.862], [10.234, 9.347, 21.736], [8.298, 4.141, 23.814], [3.939, 5.279, 19.857], [9.07, 10.157, 20.147], [3.419, 3.293, 15.316], [2.456, 7.757, 22.897], [1.451, 9.688, 22.645], [10.326, 3.787, 18.508], [7.228, 5.911, 17.086], [1.024, 5.869, 14.158], [5.358, 3.437, 15.178], [8.391, 7.681, 17.027], [1.767, 6.661, 10.531], [1.715, 4.21, 14.948], [5.623, 0.873, 14.128], [5.511, 10.04, 16.72], [5.47, 4.682, 17.694], [7.949, 5.81, 11.194], [1.274, 1.424, 11.54], [8.356, 3.831, 14.113], [10.002, 1.63, 16.212], [8.813, 2.631, 17.529], [1.996, 9.549, 16.12], [7.008, 6.629, 18.99], [3.642, 1.897, 12.936], [3.347, 3.153, 18.093], [8.178, 1.864, 14.621], [5.066, 4.0, 11.616], [1.211, 8.217, 20.707], [0.361, 0.025, 15.323]]}, "structure_after_r2SCAN": {"cell_angstrom": [10.5, 10.5, 30.0], "elements": "Si O O Si Si Si Si O O Si Si O Si O O O O O O Si O O Si O O O O Si O Si O Si O O O O O O Si O O O Si O Si O Si Si O Si O Si Si O O Si O O O O O O O Si O Si O O O O O O O O O O Hf O O O O O O Hf Hf O Hf Hf Hf Hf O Hf O O Hf Hf Hf O O O O O O Hf Hf O O O O O O O Hf O O Hf O O O O O Hf O Hf O O O O O O O Hf O Hf O Hf Hf O O O Hf O Hf Hf O Sn O Na Sn O Na O O O Sn Sn O Sn O O O O Sn O O", "tags": "111001111100101010001101100110101000101010111000011100101001101101110101111211211211111112111211211121221121112122111221211122121221121121112211111111111111111111111", "positions_angstrom": [[0.685, -0.044, 11.021], [4.557, 5.452, 12.78], [3.566, 7.628, 11.369], [3.596, 3.694, 6.621], [5.059, 10.08, 8.441], [7.253, 0.485, 14.094], [4.605, 7.034, 12.506], [10.358, 9.8, 12.197], [7.819, 10.425, 12.685], [3.475, 9.222, 11.055], [6.963, 6.134, 8.208], [6.933, 4.547, 8.499], [8.891, 9.209, 12.505], [4.485, 0.013, 5.23], [3.639, 8.452, 16.276], [4.47, 0.942, 7.745], [3.944, 9.958, 12.381], [0.477, 1.61, 7.888], [4.698, 9.013, 7.293], [1.615, 8.083, 7.08], [6.055, 7.516, 11.984], [10.134, 5.9, 9.395], [4.222, 6.594, 6.574], [8.959, 3.813, 10.113], [10.402, 3.203, 14.916], [10.227, 4.294, 7.23], [6.672, 10.283, 8.607], [4.096, 0.498, 13.604], [5.764, 1.953, 16.473], [5.058, 1.201, 6.227], [7.187, 4.264, 15.581], [3.952, 9.093, 5.829], [10.203, 0.09, 9.75], [4.401, 7.62, 5.293], [2.312, 8.982, 5.871], [0.42, 6.954, 7.007], [3.696, 5.037, 10.353], [8.428, 6.353, 7.506], [3.061, 3.855, 9.477], [5.656, 6.439, 7.316], [1.942, 9.493, 10.635], [4.059, 3.789, 8.168], [2.396, 2.41, 12.024], [3.311, 2.658, 10.618], [7.548, 3.392, 9.463], [4.502, 2.638, 5.777], [7.608, 0.792, 7.708], [0.862, 3.185, 7.705], [8.03, 2.126, 8.58], [7.264, 7.278, 10.949], [1.903, 3.712, 12.77], [10.113, 5.784, 13.248], [9.959, 5.845, 7.746], [2.048, 3.235, 6.605], [8.366, 8.41, 11.191], [10.395, 0.1, 8.142], [6.772, 7.213, 9.41], [1.39, 3.783, 9.132], [3.802, 5.15, 5.972], [4.415, 9.677, 9.836], [6.185, 3.448, 13.346], [8.996, 0.065, 7.279], [4.188, 7.683, 13.906], [4.244, 7.194, 15.463], [0.916, 9.347, 7.881], [9.394, 5.237, 10.833], [6.353, 3.033, 10.517], [9.11, 8.353, 13.839], [6.688, 1.162, 6.392], [10.3, 6.405, 11.746], [2.917, 7.122, 7.489], [9.63, 4.306, 12.443], [3.536, 10.104, 20.61], [3.605, 7.466, 21.147], [9.174, 0.037, 17.154], [6.629, 0.221, 24.62], [9.197, 8.943, 15.782], [6.915, 9.929, 18.42], [8.559, 5.998, 22.98], [1.258, 0.765, 20.463], [9.327, 2.502, 19.789], [9.823, 3.957, 22.239], [9.203, 5.275, 17.314], [5.158, 2.517, 18.246], [0.272, 6.606, 17.687], [6.478, 1.794, 19.658], [2.311, 1.395, 18.857], [5.181, 6.734, 20.056], [0.086, 2.311, 21.373], [5.156, 5.798, 23.49], [8.94, 7.484, 20.792], [5.436, 2.318, 21.784], [2.258, 6.794, 18.293], [3.469, 9.389, 23.448], [5.456, 10.086, 19.838], [10.243, 5.953, 21.578], [7.495, 7.576, 22.274], [3.933, 2.358, 20.436], [10.433, 5.455, 19.518], [4.328, 0.697, 18.388], [6.541, 4.799, 24.464], [4.63, 8.373, 18.934], [0.261, 7.499, 22.744], [5.389, 9.84, 23.43], [2.579, 8.52, 19.404], [0.814, 2.002, 17.573], [7.303, 2.664, 22.531], [6.101, 6.044, 21.697], [6.501, 8.411, 20.624], [9.954, 8.155, 18.423], [1.881, 2.461, 22.365], [1.392, 3.314, 19.856], [2.633, 0.533, 22.193], [5.954, 7.868, 23.6], [3.34, 5.868, 15.743], [8.096, 8.285, 19.012], [7.47, 9.938, 15.26], [6.274, 0.253, 21.813], [4.515, 4.085, 22.467], [0.605, 7.968, 16.068], [3.402, 6.529, 23.992], [2.788, 4.07, 21.24], [5.753, 6.873, 15.886], [8.306, 1.009, 18.768], [8.437, 9.255, 22.892], [9.781, 0.789, 22.335], [2.003, 9.977, 17.971], [8.794, 2.385, 24.57], [1.293, 4.674, 16.939], [1.73, 5.624, 21.958], [4.349, 1.275, 23.017], [3.222, 5.032, 17.665], [8.844, 5.751, 14.254], [8.071, 0.914, 23.451], [3.169, 0.172, 14.85], [10.126, 9.26, 21.59], [8.195, 4.04, 23.665], [3.945, 5.104, 19.666], [8.968, 10.059, 19.976], [3.402, 3.279, 15.229], [2.352, 7.656, 22.748], [1.348, 9.588, 22.496], [10.243, 3.71, 18.368], [7.2, 5.89, 16.898], [0.992, 5.892, 14.052], [5.36, 3.496, 15.284], [8.086, 7.707, 16.858], [1.756, 6.497, 10.624], [1.74, 4.254, 14.824], [5.65, 0.736, 13.972], [5.467, 10.0, 16.531], [5.286, 4.512, 17.281], [7.865, 5.796, 11.177], [1.28, 1.352, 11.583], [8.413, 3.767, 14.075], [9.98, 1.57, 16.066], [8.766, 2.573, 17.368], [1.967, 9.493, 15.998], [6.852, 6.46, 18.805], [3.694, 1.909, 12.877], [3.242, 3.041, 17.992], [8.214, 1.791, 14.485], [5.059, 3.912, 11.682], [1.056, 8.144, 20.487], [0.344, -0.035, 15.212]]}, "run_times": ["melt and quench of 2 cells with the learned potential PET-MAD, 64 runs (165 atoms): 2,116 to 9,102 s each on 4 vCPUs (AMD EPYC, Intel Xeon).", "r²SCAN relaxation, 128 runs (165 atoms): 138 to 1,027 s each on 16 vCPUs (AMD EPYC, Intel Xeon).", "HSE06 single point, 4 runs (165 atoms): 750 to 912 s each on 16 vCPUs (Intel Xeon)."]}